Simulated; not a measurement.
{"formula": "NaPb2IO6", "space_group": "P2_1/c", "property": "elastic stiffness", "method": {"name": "r²SCAN, from the stresses under strains of about 1% with the atoms relaxed, at 0 K", "program": "dft", "known_error": "In our tests of r²SCAN on semiconductors and insulators without moments, the bulk modulus was typically 6% from the measured one (167 crystals), and the shear modulus 4%, mostly too high (57)."}, "notes": ["The constants are the independent ones, in Voigt's notation, with x along a and y in the plane of a and b.", "The first three moduli are a polycrystal's, as Hill's means of Reuss's and Voigt's bounds, and they give the sound speeds and the Debye temperature. The hydrostatic bulk modulus is a single crystal's, in the limit of zero pressure. The minimum conductivity is Cahill's estimate of what vibrations alone would carry in the same solid fully disordered, at high temperature, and isn't the crystal's.", "An elastically stable crystal can still have unstable vibrations.", "The values leave out spin–orbit coupling.", "The remaining notes are on the crystal's structure and ground state.", "The gap in r²SCAN is typically 20 to 30% too narrow, by our tests.", "With spin–orbit coupling a gap in r²SCAN is usually too narrow, so it needn't be nearer the real one than the gap without."], "structure": {"cell": {"a": 6.023, "b": 5.687, "c": 10.15, "beta": 125.73}, "sites": [["Na", "2a", 0, 0, 0], ["Pb", "4e", 0.2652, 0.0142, 0.7589], ["I", "2d", 0.5, 0, 0.5], ["O", "4e", 0.2077, 0.0363, 0.2796], ["O", "4e", 0.3233, 0.2057, 0.5577], ["O", "4e", 0.3306, 0.7373, 0.5204]], "relaxed_in": "r²SCAN", "starting_structure": "a calculated one from the Materials Project"}, "values": {"bulk_modulus_GPa": 64.8, "shear_modulus_GPa": 27.6, "young_modulus_GPa": 72.5, "poisson_ratio": 0.31, "elastically_stable": true, "elastic_constants_GPa": {"C11": 88.3, "C12": 54.5, "C13": 40.5, "C22": 125, "C23": 43.5, "C33": 104, "C44": 28.1, "C55": 22.0, "C66": 32.6, "C15": -2.6, "C25": -10.5, "C35": -0.6, "C46": -3.5}, "density_g_per_cm3": 7.77, "hydrostatic_bulk_modulus_GPa": 63.6, "bulk_modulus_bounds_GPa": [63.6, 66.0], "shear_modulus_bounds_GPa": [26.8, 28.4], "universal_anisotropy_index": 0.35, "bulk_over_shear_modulus": 2.35, "young_moduli_along_x_y_z_GPa": [59.2, 83.8, 80.9], "linear_compressibilities_along_x_y_z_per_TPa": [6.78, 3.29, 5.64], "longitudinal_sound_speed_km_per_s": 3.62, "transverse_sound_speed_km_per_s": 1.89, "mean_sound_speed_km_per_s": 2.11, "debye_temperature_K": 260, "minimum_lattice_thermal_conductivity_W_per_m_K": 0.7}, "ground_state": {"method": "r²SCAN", "program": "dft", "energy_above_hull_meV_per_atom": 0, "magnetic_order": "none"}, "run_times": {"this_property": ["r²SCAN relaxation in a fixed cell for the elastic constants, 9 runs (20 atoms, 72 k-points): from 9 s (4 steps) to 35 s (6 steps) on 16 vCPUs (AMD EPYC), summing to 3.4 min."]}}